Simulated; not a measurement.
{"formula": "ReOBr4", "space_group": "I4/m", "property": "optical response and colour of a metal", "method": {"name": "r²SCAN+rVV10", "program": "dft", "known_error": "In our tests on 21 metals, its reflectance near 633 nm missed the measured one by 4 percentage points in the median, but by 19 to 28 in copper, TiN and AuAl₂, and in an earlier test by 38 in VN."}, "notes": ["The spectrum is that of independent particles, without local fields or spin–orbit coupling. The free electrons' damping isn't calculated, but taken as 0.1 eV. The transitions between bands are smeared by 0.1 eV, and their lifetimes, which would smooth peaks and dips, are left out.", "The lowest plasmon is taken as the first energy at which ε₁ rises through zero with an ε₂ under 2, or under 5 if that zero is sharp. The strongest peak of energy loss can lie far higher.", "The remaining notes are on the crystal's structure and ground state.", "Without a U, r²SCAN+rVV10 can turn an insulating oxide or halide with moments into a metal.", "The magnetic orders were compared without spin–orbit coupling, which is strong on Re, and can change which is lowest.", "r²SCAN+rVV10 can give a metal moments that are too large, or that the real one lacks, and can choose the wrong order."], "caution": "The crystal's structure or ground state is in some doubt; see the notes after the results.", "values": {"unscreened_plasma_energy_of_free_electrons_eV": 0.71, "polarisation_of_plasmon_and_onset": "across c", "lowest_plasmon_eV": 2.45, "interband_onset_eV": null, "width_of_clear_window_above_plasmon_eV": 0.0, "reflectance_percent": {"450 nm": 28, "550 nm": 47, "633 nm": 46, "650 nm": 45}, "permittivity_at_633_nm": {"ε1": 2.7, "ε2": 15}, "interband_ε2": {"0.5 eV": 7.6, "0.75 eV": 4.2, "1 eV": 9.8, "1.25 eV": 12, "1.5 eV": 11, "2 eV": 15, "3 eV": 2.0, "5 eV": 2.7}, "colour_CIELAB": {"L*": 72, "a*": -3, "b*": 21, "C*": 21}, "sunlight_absorbed_by_an_opaque_piece_percent": 61, "daylight_through_a_10_nm_film_percent": 52, "width_of_hyperbolic_range_eV": 1.07, "absorption_of_a_small_sphere_in_water_um2_per_um3": {"400 to 700 nm": 26, "700 to 1350 nm": 5.9}, "mean_interband_ε2_from_800_to_2500_nm": 8.8}, "structure": {"cell": {"a": 9.104, "c": 3.694}, "sites": [["Re", "2a", 0, 0, 0], ["O", "2b", 0, 0, 0.5], ["Br", "8h", 0.0689, 0.2613, 0]], "relaxed_in": "r²SCAN+rVV10", "starting_structure": "a guess, made by putting other elements into another crystal's structure, and relaxing or resizing it with learned potentials"}, "ground_state": {"method": "r²SCAN+rVV10", "program": "dft", "energy_above_hull_meV_per_atom": 0, "magnetic_order": "ferromagnetic", "kind_of_order_is_decided_in_this_method": false}, "notes_on_the_results": {"notes": ["A reflectance is a flat surface's at normal incidence, and the colour is that of its mirror reflection in daylight. They and ε are means over polarisations. The film is free-standing, and the sunlight is AM1.5G. The sphere is far smaller than the wavelength, and a value for a range is a mean over photon energy.", "The crystal is so anisotropic that the film is calculated from the whole tensor of ε, and not from its mean. The film's value is the daylight that passes through flat grains which are much wider than the wavelength, averaged over all their orientations, for unpolarised light that falls face on. A single crystal 10 nm thick would pass 42 to 65%, depending on its orientation. A film whose grains are far smaller than its thickness would pass 47%, by Bruggeman's effective medium. We haven't tested either model of the grains against a measured film, and grains of a size between them can give a value outside both.", "The plasmon is given for light polarised across c, since no other principal axis has a lower one. That polarisation's ε₁ first rises through zero at 0.11 eV, but with an ε₂ of 27 that is too damped to count as a plasmon. The lowest zero that is sharp, or has little loss, is the plasmon at 2.45 eV. By axis, the lowest plasmons are: 2.45 eV (a zero at 0.11 eV is too damped) across c and 3.99 eV along c.", "Up to 8 eV, the mean ε₂ of the transitions between bands has local peaks of 15 at 1.9 eV, 5.1 at 4.4 eV and 4.7 at 6.1 eV. For light polarised across c, the ε₂ of the transitions between bands is already over 1 at 0.3 eV, the lowest energy that is looked at, so no onset is given. It is over 1 at the plasmon, so no clear window, in which it would stay under 1, opens there.", "At 633 nm, by axis, ε is −0.74 + 8.5i across c and 9.7 + 28i along c. Depending on the polarisation, it reflects 41% across c and 55% along c, a contrast of 14 points.", "Between 0.5 and 5 eV, a small sphere of it in water absorbs with its most prominent peak at 3.36 eV, where its cross-section for each volume is 55 μm² per μm³ and ε is −2.7 + 2.1i for the polarisation that absorbs most. The sphere's plasmon needs ε₁ near −3.5 and a small ε₂.", "From 2.61 eV to 3.68 eV the crystal is hyperbolic: ε₁ is negative for one polarisation and positive for another, and in both larger in size than ε₂. The loss matters least at 2.88 eV, where ε is 2.8 + 1.4i across c and −5.5 + 3.5i along c. Its lower end is set by the positive ε₁, and just beyond it ε is 1.3 + 1.3i across c. Its upper end is set by the negative ε₁, and just beyond it ε is −1.1 + 1.1i along c.", "These are the figures of the magnetic order that is given, and can change much with that order. The plasma energy and colour can be far off if the moments are false. Local fields would change ε most for light polarised perpendicular to its chains.", "The remaining notes are on the crystal's structure and ground state.", "The magnetic order is undecided, since the lowest states are too close to rank with confidence.", "The Re ions lie on a symmetry axis and, by a rough count from the net moment, may have their d level partly filled. Uniform strains that split it led to no clearly lower state, but no run started from a Jahn–Teller distortion that alternates from ion to ion. So r²SCAN+rVV10 could have missed a gap that needs such a distortion, or an order of the orbitals or charges."]}, "run_times": {"this_property": ["r²SCAN+rVV10 single point with independent-particle optics (6 atoms, 648 k-points, 74 bands, k·p interpolation between the k-points, spin-polarised): 32 s on 16 vCPUs (AMD EPYC)."]}}